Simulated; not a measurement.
{"material": "amorphous B₀.₈Hf₀.₂O₁.₃₇N₀.₁₅ on monolayer WSe₂", "family": "amorphous insulators on monolayer channels", "design": {"channel": "WSe2", "host": "B", "guest": "Hf", "share": 0.2, "nitrogen": 0.1}, "what": "one periodic stack of amorphous B₀.₈Hf₀.₂O₁.₃₇N₀.₁₅ and monolayer WSe₂, with two interfaces", "formula": "Hf12W12B48H8N10O85Se24", "method": "A stack is periodic, with one perfect trigonal prismatic sheet of 12 formula units between the two faces of a film of the insulator. The film was melted and quenched alone by the learned potential PET-MAD, with every mass set to 25 u, and four hydrogens on each face, which extra anions balance (two H₂O in an oxide). Restraints kept it within 21 Å, the anions apart, and each hydrogen on an anion near its face. That potential, with D3's dispersion, laid the sheet on the film and set the stack's height. Then r²SCAN+rVV10 relaxed its atoms for up to about eight steps at Γ, and r²SCAN at one other k-point lined up the sheet and the film's middle by the potentials at their atoms. The insulator's edges are medians over 6 cells of the glass alone, which PET-MAD quenched and r²SCAN relaxed. They are from PBE0 with 1/ε∞ of exact exchange, in one snapshot of PET-MAD's zero-point and 300 K vibrations. The sheet is cut from the 2H crystal, as r²SCAN+rVV10 relaxes that. Its edges are the free sheet's in HSE06, each moved as spin–orbit coupling moves r²SCAN's. The code is our DFT code, but for the crystal, the spin–orbit shifts and the glass's ε∞, which are VASP's.", "check_against_measurements": {"summary": "This method failed its check, against 20 barriers for holes by photoemission on MoS₂ and WS₂ of one or more layers. A change of insulator was 1.31 eV off (root mean square), where 0.5 was allowed and predicting no change gives 1.28. The values were 1.0 eV off, and the worst, one each of TiO₂ and ZnO, 2.5 eV. Three changes of channel on silica were 0.95 eV off, against 0.57. Six conduction edges by internal photoemission were from 0.4 eV too low to 1.4 eV too high. These figures are from before hydrogen was tethered to the anions in the melt. The channel's gap, which the barrier for electrons subtracts, is unchecked, as are the density, the permittivity and the bonds.", "properties": {}}, "caveats": ["The barriers rest on the dipoles of the film's faces, which the potential and the assumed amount of hydrogen set, and the standard errors leave that out. The potential feels no long-range field, and nothing keeps a film unpolarised. So a stack's barriers are for the film's middle, between faces whose own can differ by 2 eV. An insulator that is grown on a sheet may meet it quite differently, and its screening of the sheet's gap isn't included.", "A stack has a gap if r²SCAN gives it over 0.3 eV at its one k-point. The others are averaged in, and the mean is unsound if they are the majority.", "By our own rule, a cell is partly crystallised if its cations' strongest Bragg peak is over half a perfect crystal's. Glassy ones have 0.15 to 0.4 of it, and some lie between.", "The hybrid's gaps of these glasses can miss those of real films by about 2 eV either way. Silica's is 9.9 eV against a measured 8.9 (Afanas'ev and Stesmans, 2000).", "The quick quench leaves defects in some films, such as molecules of water, or silicon with under four anions."], "this_stack": {"electron_barrier_ev": 2.155, "hole_barrier_ev": 4.068, "r2scan_gap_at_one_k_point_ev": 2.289}, "mean_of_all_stacks": {"electron_barrier_ev": 2.152, "hole_barrier_ev": 4.079, "percent_with_a_gap": 100.0}, "partly_crystallised": false, "strongest_bragg_peak_of_the_cations": 0.12, "closest_pair_across_without_hydrogen": {"atoms": "Se–O", "angstrom": 3.14}, "hydrogens_on_no_anion": 0, "oxygens_with_two_or_more_hydrogens": 0, "quench_ps": 14.7, "structure_from_learned_potential": {"lattice_angstrom": [[11.424, 0.0, 0.0], [-5.712, 9.894, 0.0], [0.0, 0.0, 28.977]], "sites_fractional": [["W", 0.1629, 0.6682, 0.055], ["Se", 0.8312, 0.3349, 0.9971], ["Se", 0.8289, 0.3339, 0.1119], ["W", 0.3289, 0.9996, 0.0536], ["Se", 0.9973, 0.6677, 0.997], ["Se", 0.9959, 0.6679, 0.1123], ["W", 0.1622, 0.1661, 0.0538], ["Se", 0.8302, 0.8346, 0.997], ["Se", 0.8303, 0.8346, 0.1119], ["W", 0.3299, 0.5016, 0.0545], ["Se", 0.9961, 0.1682, 0.997], ["Se", 0.9977, 0.1675, 0.112], ["W", 0.4967, 0.8345, 0.0546], ["Se", 0.1625, 0.502, 0.9982], ["Se", 0.1639, 0.501, 0.1124], ["W", 0.498, 0.334, 0.0533], ["Se", 0.1628, 0.9998, 0.9962], ["Se", 0.1638, 0.0011, 0.1115], ["W", 0.6638, 0.668, 0.0544], ["Se", 0.3299, 0.3349, 0.9966], ["Se", 0.3312, 0.3326, 0.1101], ["W", 0.8304, 0.0013, 0.0546], ["Se", 0.497, 0.6684, 0.9975], ["Se", 0.4968, 0.6676, 0.1119], ["W", 0.6637, 0.1673, 0.054], ["Se", 0.3298, 0.8329, 0.9968], ["Se", 0.3303, 0.8353, 0.1119], ["W", 0.8304, 0.5015, 0.0545], ["Se", 0.4969, 0.1663, 0.9963], ["Se", 0.4957, 0.1664, 0.1105], ["W", 0.9969, 0.8342, 0.0544], ["Se", 0.6649, 0.5022, 0.9966], ["Se", 0.6624, 0.5003, 0.1113], ["W", 0.9967, 0.3344, 0.0551], ["Se", 0.6633, 0.0001, 0.997], ["Se", 0.6636, 0.0015, 0.1119], ["O", 0.2755, 0.9033, 0.4933], ["B", 0.4465, 0.9574, 0.6789], ["O", 0.0031, 0.5228, 0.3464], ["O", 0.1494, 0.2049, 0.4745], ["B", 0.0891, 0.0682, 0.4708], ["B", 0.2801, 0.1389, 0.2502], ["O", 0.5728, 0.7473, 0.6386], ["Hf", 0.7366, 0.8238, 0.5879], ["O", 0.9699, 0.2036, 0.3988], ["O", 0.7557, 0.187, 0.3999], ["O", 0.9527, 0.9933, 0.4754], ["B", 0.7083, 0.7644, 0.8306], ["O", 0.1579, 0.004, 0.4583], ["O", 0.5623, 0.7103, 0.5481], ["O", 0.533, 0.6923, 0.4649], ["B", 0.4522, 0.5188, 0.3271], ["O", 0.5144, 0.9969, 0.7204], ["O", 0.802, 0.5387, 0.8445], ["O", 0.2486, 0.4396, 0.4811], ["O", 0.3394, 0.3948, 0.8573], ["O", 0.4383, 0.7499, 0.3476], ["O", 0.0699, 0.4173, 0.7652], ["B", 0.1034, 0.6199, 0.8496], ["Hf", 0.605, 0.1771, 0.3275], ["O", 0.2251, 0.0834, 0.5524], ["B", 0.2102, 0.8444, 0.5335], ["O", 0.6687, 0.6403, 0.8514], ["O", 0.4274, 0.3254, 0.7213], ["N", 0.5531, 0.8021, 0.7225], ["B", 0.9762, 0.78, 0.5713], ["B", 0.1468, 0.5213, 0.7345], ["Hf", 0.6508, 0.1944, 0.7653], ["O", 0.3843, 0.1355, 0.2298], ["O", 0.1498, 0.0465, 0.2426], ["O", 0.5229, 0.1394, 0.8169], ["O", 0.8231, 0.5638, 0.3612], ["B", 0.9195, 0.1089, 0.2793], ["B", 0.5288, 0.3224, 0.6962], ["N", 0.0873, 0.238, 0.6975], ["B", 0.1541, 0.3676, 0.6737], ["B", 0.9889, 0.2326, 0.352], ["O", 0.9685, 0.0259, 0.781], ["B", 0.8558, 0.1683, 0.4223], ["O", 0.3632, 0.2413, 0.6034], ["B", 0.1378, 0.8419, 0.8715], ["O", 0.8555, 0.9743, 0.2702], ["O", 0.0385, 0.8687, 0.8582], ["B", 0.449, 0.4161, 0.4272], ["O", 0.4626, 0.585, 0.7627], ["O", 0.8726, 0.9028, 0.6391], ["B", 0.2708, 0.9944, 0.4641], ["Hf", 0.2473, 0.0046, 0.6144], ["B", 0.2269, 0.3195, 0.4983], ["O", 0.2837, 0.8636, 0.5734], ["B", 0.4512, 0.3671, 0.624], ["N", 0.0591, 0.7692, 0.5324], ["O", 0.2099, 0.4724, 0.8991], ["O", 0.1724, 0.4857, 0.6924], ["O", 0.6082, 0.2793, 0.7142], ["O", 0.5533, 0.9268, 0.7917], ["O", 0.5818, 0.2354, 0.4027], ["O", 0.8447, 0.7415, 0.5632], ["O", 0.5815, 0.4331, 0.8104], ["B", 0.558, 0.7571, 0.3348], ["O", 0.4397, 0.4769, 0.6144], ["O", 0.357, 0.4489, 0.4104], ["B", 0.3222, 0.4838, 0.6131], ["O", 0.7908, 0.1465, 0.7451], ["B", 0.2877, 0.2157, 0.5622], ["B", 0.7903, 0.8918, 0.3079], ["O", 0.9508, 0.7093, 0.4506], ["O", 0.2992, 0.246, 0.2811], ["O", 0.2866, 0.414, 0.2093], ["O", 0.5909, 0.1585, 0.2596], ["O", 0.2193, 0.2647, 0.796], ["B", 0.7475, 0.1666, 0.4945], ["O", 0.1492, 0.5238, 0.2704], ["B", 0.2685, 0.4748, 0.4348], ["Hf", 0.9767, 0.9923, 0.8454], ["N", 0.0476, 0.8488, 0.612], ["O", 0.2667, 0.938, 0.8759], ["Hf", 0.4169, 0.4021, 0.7796], ["O", 0.6905, 0.2336, 0.4724], ["B", 0.2214, 0.2716, 0.8433], ["O", 0.6328, 0.9513, 0.5899], ["O", 0.1971, 0.6533, 0.7433], ["O", 0.3351, 0.5076, 0.3113], ["O", 0.7111, 0.1362, 0.539], ["Hf", 0.4237, 0.9528, 0.8381], ["O", 0.0103, 0.2064, 0.2513], ["O", 0.3861, 0.0661, 0.4381], ["B", 0.4549, 0.1955, 0.4236], ["Hf", 0.437, 0.7821, 0.5832], ["N", 0.1282, 0.1756, 0.8743], ["B", 0.9992, 0.9232, 0.6384], ["O", 0.6616, 0.8703, 0.3172], ["N", 0.8099, 0.9861, 0.5395], ["O", 0.209, 0.5333, 0.4122], ["B", 0.6775, 0.2198, 0.4265], ["B", 0.4059, 0.2849, 0.3134], ["O", 0.3839, 0.0159, 0.659], ["O", 0.4477, 0.8488, 0.6571], ["B", 0.683, 0.5335, 0.8345], ["B", 0.6143, 0.6495, 0.4453], ["Hf", 0.8709, 0.7382, 0.3854], ["O", 0.5027, 0.9075, 0.8905], ["O", 0.0911, 0.7043, 0.8792], ["B", 0.0107, 0.3953, 0.8107], ["O", 0.209, 0.372, 0.6318], ["B", 0.4059, 0.8533, 0.3481], ["O", 0.225, 0.6587, 0.8261], ["O", 0.5707, 0.5111, 0.4432], ["B", 0.2365, 0.7259, 0.7842], ["N", 0.8306, 0.1241, 0.4698], ["O", 0.4413, 0.194, 0.3249], ["O", 0.4437, 0.6117, 0.8926], ["Hf", 0.1909, 0.5619, 0.3461], ["B", 0.531, 0.7935, 0.6738], ["B", 0.3309, 0.4934, 0.8833], ["O", 0.0795, 0.8483, 0.3705], ["O", 0.7747, 0.3557, 0.3272], ["B", 0.5073, 0.7257, 0.5072], ["O", 0.7312, 0.7369, 0.4255], ["B", 0.8666, 0.4788, 0.3447], ["O", 0.4986, 0.9835, 0.3472], ["O", 0.972, 0.2687, 0.8237], ["O", 0.848, 0.838, 0.3341], ["O", 0.316, 0.5914, 0.5985], ["O", 0.5908, 0.3199, 0.2074], ["O", 0.1035, 0.3398, 0.3363], ["B", 0.5247, 0.2034, 0.2328], ["B", 0.0008, 0.7396, 0.4896], ["O", 0.289, 0.8582, 0.7845], ["O", 0.4248, 0.778, 0.5143], ["N", 0.99, 0.4927, 0.8359], ["B", 0.5668, 0.7144, 0.757], ["O", 0.4732, 0.4112, 0.3306], ["B", 0.7204, 0.0298, 0.5564], ["B", 0.17, 0.8228, 0.3592], ["N", 0.2587, 0.7849, 0.3487], ["O", 0.5474, 0.369, 0.6514], ["B", 0.868, 0.0345, 0.4951], ["O", 0.7867, 0.3639, 0.7945], ["O", 0.7806, 0.8779, 0.8557], ["N", 0.1171, 0.0436, 0.6593], ["O", 0.8906, 0.1407, 0.3232], ["O", 0.4078, 0.2809, 0.4284], ["O", 0.5628, 0.6402, 0.3377], ["B", 0.5413, 0.9063, 0.7467], ["O", 0.6784, 0.7692, 0.7848], ["B", 0.8531, 0.4628, 0.8257], ["Hf", 0.1877, 0.365, 0.2657], ["O", 0.2866, 0.3194, 0.5397], ["Hf", 0.9694, 0.1879, 0.7602], ["B", 0.1048, 0.141, 0.6785], ["H", 0.339, 0.4193, 0.1828], ["H", 0.6872, 0.3593, 0.2102], ["H", 0.1366, 0.9783, 0.2204], ["H", 0.0594, 0.5071, 0.2642], ["H", 0.1572, 0.1893, 0.9078], ["H", 0.4998, 0.8234, 0.8965], ["H", 0.1343, 0.3836, 0.8928], ["H", 0.5263, 0.6156, 0.8813]]}, "structure_after_r2scan": {"lattice_angstrom": [[11.424, 0.0, 0.0], [-5.712, 9.894, 0.0], [0.0, 0.0, 28.977]], "sites_fractional": [["W", 0.1829, 0.7495, 0.0433], ["Se", 0.8499, 0.4159, 0.985], ["Se", 0.8493, 0.4155, 0.1004], ["W", 0.3502, 0.0821, 0.0429], ["Se", 0.0165, 0.7489, 0.9855], ["Se", 0.0154, 0.7482, 0.1008], ["W", 0.1812, 0.2475, 0.043], ["Se", 0.8511, 0.9169, 0.9848], ["Se", 0.8485, 0.9151, 0.1003], ["W", 0.3497, 0.5839, 0.0424], ["Se", 0.0153, 0.2492, 0.9853], ["Se", 0.0156, 0.249, 0.1007], ["W", 0.5164, 0.9161, 0.0427], ["Se", 0.1829, 0.5845, 0.9853], ["Se", 0.1835, 0.5825, 0.1006], ["W", 0.5175, 0.4153, 0.0424], ["Se", 0.1827, 0.0804, 0.9857], ["Se", 0.183, 0.0816, 0.1006], ["W", 0.6827, 0.7489, 0.0422], ["Se", 0.3486, 0.4143, 0.9857], ["Se", 0.3502, 0.4161, 0.0992], ["W", 0.8491, 0.0825, 0.0429], ["Se", 0.5165, 0.7507, 0.9848], ["Se", 0.5167, 0.7492, 0.1002], ["W", 0.6828, 0.2486, 0.0427], ["Se", 0.3491, 0.9153, 0.985], ["Se", 0.3503, 0.9161, 0.1008], ["W", 0.8493, 0.5823, 0.0428], ["Se", 0.5163, 0.2481, 0.9848], ["Se", 0.5164, 0.249, 0.1003], ["W", 0.0158, 0.9147, 0.0431], ["Se", 0.6833, 0.5822, 0.9846], ["Se", 0.6826, 0.5825, 0.1001], ["W", 0.0167, 0.4164, 0.0429], ["Se", 0.6826, 0.082, 0.9848], ["Se", 0.6827, 0.0825, 0.1005], ["O", 0.2609, 0.8767, 0.4962], ["B", 0.448, 0.9407, 0.6781], ["O", 0.0021, 0.4948, 0.3518], ["O", 0.1419, 0.1857, 0.4815], ["B", 0.0816, 0.049, 0.4781], ["B", 0.3098, 0.1447, 0.2444], ["O", 0.5581, 0.7212, 0.6459], ["Hf", 0.7255, 0.7996, 0.5958], ["O", 0.9626, 0.1777, 0.4053], ["O", 0.7475, 0.1582, 0.4065], ["O", 0.9466, 0.9732, 0.4855], ["B", 0.673, 0.7512, 0.8424], ["O", 0.1485, 0.9853, 0.4626], ["O", 0.5546, 0.6873, 0.5541], ["O", 0.5432, 0.6835, 0.4705], ["B", 0.4507, 0.4852, 0.3335], ["O", 0.5451, 0.9978, 0.7117], ["O", 0.8028, 0.5317, 0.8471], ["O", 0.2608, 0.422, 0.4847], ["O", 0.3283, 0.3694, 0.8586], ["O", 0.4344, 0.7175, 0.3501], ["O", 0.086, 0.4093, 0.7666], ["B", 0.0951, 0.6294, 0.8405], ["Hf", 0.6061, 0.1445, 0.334], ["O", 0.2226, 0.0624, 0.5562], ["B", 0.1961, 0.818, 0.5367], ["O", 0.6848, 0.6448, 0.8603], ["O", 0.4371, 0.3068, 0.7239], ["N", 0.5326, 0.7804, 0.7293], ["B", 0.9638, 0.7569, 0.5758], ["B", 0.1348, 0.5005, 0.7306], ["Hf", 0.6519, 0.1798, 0.7677], ["O", 0.4185, 0.1397, 0.2302], ["O", 0.1862, 0.0767, 0.2251], ["O", 0.4809, 0.1349, 0.8024], ["O", 0.824, 0.54, 0.3643], ["B", 0.9161, 0.0849, 0.2848], ["B", 0.5434, 0.313, 0.6989], ["N", 0.087, 0.2152, 0.702], ["B", 0.1432, 0.3378, 0.6748], ["B", 0.9841, 0.205, 0.3582], ["O", 0.9448, 0.0041, 0.7961], ["B", 0.8491, 0.1426, 0.4295], ["O", 0.3631, 0.219, 0.6079], ["B", 0.102, 0.8339, 0.8673], ["O", 0.8533, 0.9515, 0.2741], ["O", 0.9972, 0.8557, 0.8778], ["B", 0.4619, 0.4046, 0.4349], ["O", 0.4352, 0.5487, 0.7612], ["O", 0.8639, 0.8781, 0.6457], ["B", 0.2591, 0.9716, 0.4683], ["Hf", 0.2388, 0.9795, 0.6178], ["B", 0.2319, 0.3004, 0.5028], ["O", 0.2702, 0.8361, 0.5763], ["B", 0.4509, 0.3459, 0.6281], ["N", 0.0455, 0.7455, 0.5365], ["O", 0.1985, 0.4649, 0.8896], ["O", 0.1513, 0.4558, 0.6889], ["O", 0.6346, 0.2852, 0.7168], ["O", 0.5702, 0.9617, 0.788], ["O", 0.5751, 0.209, 0.4079], ["O", 0.832, 0.7194, 0.5681], ["O", 0.5836, 0.4473, 0.8132], ["B", 0.5545, 0.7246, 0.3378], ["O", 0.4334, 0.4527, 0.6193], ["O", 0.3725, 0.4368, 0.4148], ["B", 0.313, 0.4534, 0.6159], ["O", 0.8123, 0.1541, 0.7487], ["B", 0.2899, 0.1948, 0.5667], ["B", 0.7874, 0.8638, 0.3104], ["O", 0.9385, 0.6824, 0.4546], ["O", 0.3141, 0.2284, 0.2821], ["O", 0.2757, 0.3833, 0.211], ["O", 0.6008, 0.1276, 0.2666], ["O", 0.2055, 0.2395, 0.7976], ["B", 0.7371, 0.1428, 0.5011], ["O", 0.1565, 0.4977, 0.2752], ["B", 0.2791, 0.457, 0.4386], ["Hf", 0.9355, 0.9773, 0.8611], ["N", 0.0377, 0.8253, 0.6159], ["O", 0.2202, 0.9321, 0.8508], ["Hf", 0.4111, 0.3738, 0.7821], ["O", 0.6835, 0.2121, 0.478], ["B", 0.2058, 0.2486, 0.8451], ["O", 0.6155, 0.9246, 0.5962], ["O", 0.1687, 0.6312, 0.7343], ["O", 0.3332, 0.4713, 0.317], ["O", 0.6963, 0.1114, 0.5453], ["Hf", 0.3883, 0.9487, 0.8231], ["O", 0.0074, 0.1838, 0.2575], ["O", 0.3752, 0.0442, 0.4424], ["B", 0.4518, 0.1752, 0.4304], ["Hf", 0.4224, 0.7529, 0.5881], ["N", 0.1103, 0.1631, 0.8776], ["B", 0.9909, 0.8983, 0.6435], ["O", 0.6573, 0.8378, 0.3196], ["N", 0.7984, 0.9646, 0.5478], ["O", 0.215, 0.5105, 0.4157], ["B", 0.6706, 0.1948, 0.4322], ["B", 0.4115, 0.2563, 0.3174], ["O", 0.3865, 1.0, 0.658], ["O", 0.4229, 0.8136, 0.6619], ["B", 0.688, 0.5369, 0.8393], ["B", 0.622, 0.6398, 0.45], ["Hf", 0.8701, 0.7138, 0.3879], ["O", 0.4666, 0.9178, 0.8791], ["O", 0.0733, 0.7011, 0.8731], ["B", 0.018, 0.3959, 0.8096], ["O", 0.1998, 0.3386, 0.6331], ["B", 0.4032, 0.822, 0.3532], ["O", 0.2176, 0.6906, 0.816], ["O", 0.5825, 0.5016, 0.4507], ["B", 0.2292, 0.7252, 0.7688], ["N", 0.823, 0.1018, 0.4774], ["O", 0.4429, 0.1623, 0.3282], ["O", 0.4338, 0.5904, 0.8912], ["Hf", 0.1894, 0.5318, 0.3497], ["B", 0.5092, 0.7642, 0.68], ["B", 0.3198, 0.4742, 0.8805], ["O", 0.08, 0.8228, 0.376], ["O", 0.7723, 0.3267, 0.3344], ["B", 0.5051, 0.7061, 0.5126], ["O", 0.733, 0.7247, 0.4264], ["B", 0.866, 0.4512, 0.3498], ["O", 0.4972, 0.9518, 0.3548], ["O", 0.9791, 0.2738, 0.8274], ["O", 0.8473, 0.8096, 0.3354], ["O", 0.3055, 0.5601, 0.6005], ["O", 0.6385, 0.2895, 0.2075], ["O", 0.1003, 0.3095, 0.3422], ["B", 0.5553, 0.1846, 0.2356], ["B", 0.9858, 0.7141, 0.494], ["O", 0.3069, 0.8555, 0.7595], ["O", 0.4188, 0.7544, 0.5186], ["N", 0.9907, 0.496, 0.8284], ["B", 0.5271, 0.6843, 0.7643], ["O", 0.4733, 0.3786, 0.338], ["B", 0.7054, 0.0051, 0.5634], ["B", 0.1689, 0.7942, 0.3648], ["N", 0.257, 0.756, 0.3536], ["O", 0.5535, 0.3542, 0.6534], ["B", 0.8605, 0.014, 0.5042], ["O", 0.7626, 0.3266, 0.8105], ["O", 0.7332, 0.8692, 0.8664], ["N", 0.1111, 0.0164, 0.6643], ["O", 0.8858, 0.1118, 0.3294], ["O", 0.4183, 0.2693, 0.4398], ["O", 0.5612, 0.6089, 0.3419], ["B", 0.5513, 0.9092, 0.7454], ["O", 0.6109, 0.7395, 0.801], ["B", 0.8456, 0.4474, 0.8296], ["Hf", 0.1904, 0.3345, 0.2693], ["O", 0.2954, 0.3006, 0.5432], ["Hf", 0.9801, 0.1753, 0.7679], ["B", 0.1024, 0.1167, 0.6833], ["H", 0.304, 0.4022, 0.1792], ["H", 0.7321, 0.3174, 0.2124], ["H", 0.1826, 0.0353, 0.1957], ["H", 0.0752, 0.4916, 0.2632], ["H", 0.1456, 0.1855, 0.9104], ["H", 0.5246, 0.8792, 0.8813], ["H", 0.12, 0.3779, 0.8826], ["H", 0.5156, 0.5854, 0.887]]}, "definitions": "The barrier for holes is the channel's valence edge less the insulator's, and that for electrons is the insulator's conduction edge less the channel's. By our own rule, the glass's valence edge passes over one filled level for every 20 anions, which in oxides usually puts it 0.2 to 0.7 eV under the highest, and with nitrogen can put it further. Its conduction edge passes over up to as many empty levels that are spread over fewer than ten atoms.", "run_times": ["r²SCAN and HSE06 on the channel in our DFT code, 2 runs (3 to 12 atoms): 24 to 45 s each on 16 vCPUs (AMD EPYC, Intel Xeon).", "melt, quench and vibrations of the glass with PET-MAD, 6 runs (126 atoms): 2,631 to 3,437 s each on 4 vCPUs (AMD EPYC).", "r²SCAN relaxation of the glass in our DFT code, 6 runs (126 atoms): 269 to 983 s each on 16 vCPUs (AMD EPYC, Intel Xeon).", "levels of the glass in our DFT code, once with HSE06 and twice with dielectric-dependent PBE0, 6 runs (126 atoms): 377 to 813 s each on 16 vCPUs (AMD EPYC, Intel Xeon).", "melt and quench of the film with PET-MAD, 16 runs (163 atoms): 1,675 to 3,183 s each on 4 vCPUs (AMD EPYC, Intel Xeon).", "relaxation of the sheet on the film with PET-MAD and D3, 16 runs (199 atoms): 659 to 969 s each on 4 vCPUs (AMD EPYC).", "r²SCAN+rVV10 relaxation of the stack in our DFT code, 15 runs (199 atoms): 101 to 188 s each on 16 vCPUs (AMD EPYC).", "r²SCAN+rVV10 relaxation of the stack in our DFT code, with no result as it stopped with an error, 2 runs: 272 to 285 s each on 16 vCPUs (AMD EPYC)."]}